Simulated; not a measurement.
{"formula": "ZnGa2TeS3", "space_group": "P1", "property": "second-order optical susceptibility", "method": {"name": "r²SCAN perturbation theory to third order, for the electrons at low frequency with the ions held", "program": "The DFT code, with our own scripts for the figures over directions", "known_error": "In our tests on 17 crystals with gaps over 1.5 eV in r²SCAN, a main entry was typically 15% from the one measured with infrared light and at worst 3 times it, in NaNO₂, and small entries were far rougher."}, "notes": ["The response has local fields but no excitons, and keeps r²SCAN's own gap, which is about 2.1 eV on its k-mesh, though a mesh can miss the band edges.", "d is half of χ⁽²⁾, in Voigt's notation with x along a and y in the plane of a and b. Symmetry, and Kleinman's at low frequency, gives the entries that aren't listed, and all change sign in the inverted crystal.", "A powder's d is Kurtz and Perry's root mean square over orientations, which ignores phase matching. The largest d is a size, without its sign.", "The values leave out spin–orbit coupling.", "The remaining notes are on the crystal's structure and ground state.", "The gap in r²SCAN is typically 20 to 30% too narrow, by our tests."], "values": {"powder_d_pm_per_V": 26.5, "largest_d_with_pump_and_harmonic_polarised_alike_pm_per_V": 43.8, "light_polarised_for_that_d": "at θ = 55° from z and φ = 43° from x", "d_pm_per_V": {"d14": -29.0, "d11": -11.1, "d13": -9.76, "d22": -4.61, "d32": -3.83, "d16": -3.63, "d31": 3.22, "d23": 3.08, "d33": -2.82, "d12": -0.48}, "refractive_indices_for_light_polarised": {"at θ = 90° from z and φ = −137° from x": 2.496, "at θ = 58° from z and φ = −46° from x": 2.513, "at θ = 32° from z and φ = 133° from x": 2.55}, "miller_ratio_pm_per_V": 0.173}, "structure": {"cell": {"a": 5.481, "b": 5.557, "c": 6.489, "alpha": 112.6, "beta": 112.85, "gamma": 92.03}, "sites": [["Zn", "1a", 0, 0, 0], ["Ga", "1a", 0.5234, 0.4839, 0.0059], ["Ga", "1a", 0.7853, 0.2654, 0.5238], ["Te", "1a", 0.3832, 0.8587, 0.2974], ["S", "1a", 0.1449, 0.1357, 0.7565], ["S", "1a", 0.6459, 0.6112, 0.7554], ["S", "1a", 0.8855, 0.3678, 0.2513]], "relaxed_in": "r²SCAN", "starting_structure": "a calculated one from the Open Quantum Materials Database"}, "ground_state": {"method": "r²SCAN", "program": "dft", "energy_above_hull_meV_per_atom": 31, "magnetic_order": "none"}, "notes_on_the_results": {"notes": ["Miller's ratio is the powder's d over the cube of the mean linear susceptibility. The run bounds its own numerical error at 0.05 pm/V in an entry of d."]}, "run_times": {"this_property": ["r²SCAN DFPT Raman tensors and χ⁽²⁾ with their ground state (7 atoms, 80 k-points, 448-point k-mesh for the density and further k-points of its own for the field's response): 3.8 min on 16 vCPUs (AMD EPYC)."]}}